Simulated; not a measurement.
{"formula": "SrGeO3", "space_group": "Pm-3m", "property": "the electronic and static permittivities, Born charges and optical vibrations at Γ", "method": {"name": "the dielectric response, starting from the crystal as relaxed in PBEsol", "program": "our DFT code", "run_in": "PBEsol", "as_run": ["Our DFT code calculated the response to a field and the vibrations at Γ by perturbation theory in PBEsol, for the relaxed crystal. The k-mesh may be coarse for the vibrations. It wasn't refined further, since a small error in their forces would change the static permittivity by under 4%."], "by_quantity": ["birefringence: PBEsol, of the electrons alone, at long wavelengths; in size", "refractive index: PBEsol, of the electrons alone, at long wavelengths"], "in_general": "Perturbation theory gives the electronic permittivity and, except in most magnets, the Born charges. Where it can't take the ground state's functional, another stands in. Harmonic vibrations give the ions' part. Against measurements, r²SCAN's electronic permittivity was typically 5% off (HSE06's 2%), at worst 31% high or 66% low, and the top frequency 3%. Across 120 crystals, r²SCAN's static permittivity was typically 4% off below 20, and 21% above. Our DFT code gives the electrons' response and force constants. A repeat uses VASP. Our own scripts take slopes where runs give only forces or Berry phases, impose symmetry and sum rules, find the modes, and apply Gonze and Lee's formulas.", "caveats": ["In our tests r²SCAN's ε∞ was 7% above measurement in GaAs, but 29% in Cu₂O, whose band edge has d states."]}, "caution": "Some of these results are doubtful; see the notes after them.", "structure": {"cell": {"a": 3.803}, "sites": [["Sr", "1a", 0, 0, 0], ["Ge", "1b", 0.5, 0.5, 0.5], ["O", "3c", 0, 0.5, 0.5]], "relaxed_in": "PBEsol", "starting_structure": "a measured one from the Crystallography Open Database"}, "values": {"electronic_permittivity": 4.98, "static_permittivity": 23.3, "refractive_index": 2.231, "birefringence": 0, "lowest_optical_vibration_at_Γ_in_cm⁻¹": 169, "highest_vibration_at_Γ_without_the_longitudinal_shift_in_cm⁻¹": 601, "highest_vibration_at_Γ_with_the_longitudinal_shift_in_cm⁻¹": 731}, "notes_on_the_results": {"notes": ["Our DFT code calculated the response to a field and the vibrations at Γ by perturbation theory in PBEsol, for the relaxed crystal. The k-mesh may be coarse for the vibrations. It wasn't refined further, since a small error in their forces would change the static permittivity by under 4%.", "Electronic permittivity ε∞, with the ions held: 4.98. Well below the gap and above the vibrations, the mean gives a refractive index of 2.231. In PBEsol, whose gaps are usually too narrow, the least direct gap is only 1.01 eV, so the index and the figures that follow from it may be too large. In our tests r²SCAN's ε∞ was 7% above measurement in GaAs, but 29% in Cu₂O, whose band edge has d states.", "Born charges in e, as means over directions: Sr +2.59, Ge +4.56, O −2.38 (principal values −3.77, −1.69 and −1.69).", "Static permittivity, with the ions free and the cell held: 23.3. Of the 18.3 that the ions add to the mean, 12.1 comes from the vibration at 252 cm⁻¹ (kinetic energy 62% O and 38% Ge), 4.79 from that at 169 cm⁻¹ (58% Sr, 23% Ge and 19% O) and 1.48 from that at 601 cm⁻¹ (96% O). The polar vibrations' mean frequency, weighted by what each adds and taken over inverse squares, is 225 cm⁻¹.", "Optical vibrations at Γ, without the longitudinal shift, in cm⁻¹: 169* (×3), 252* (×3), 260 (×3), 601* (×3). Those marked * are infrared-active. The lowest one's kinetic energy is 58% Sr, 23% Ge and 19% O, and the highest one's 96% O. With the field that a long polar wave brings, the highest frequency in any direction is 731 cm⁻¹, and that vibration's kinetic energy is 86% O and 12% Ge."], "on_the_method": {"caveats": ["In PBEsol, whose gaps are usually too narrow, the least direct gap is only 1.01 eV, so the index and the figures that follow from it may be too large."]}}, "run_times": {"this_calculation": ["Our DFT code, PBEsol DFPT Γ-point phonons, permittivity and Born charges with their ground state (5 atoms, 500 k-points, 1,372-point k-mesh for the density and further k-points of its own for the field's response): 26 s on 4 vCPUs (AMD EPYC)."]}}